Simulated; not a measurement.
{"formula": "Ba4OSe2S", "space_group": "Imma", "property": "phonon spectrum", "method": {"name": "harmonic phonons by finite displacements in r²SCAN+rVV10", "program": "Our DFT code for the forces and phonopy 4.13 for the interpolation, with our own scripts for the force constants and sums", "known_error": "In our tests of r²SCAN, 11 of 136 crystals with a measured structure had an imaginary mode, and in 7 crystals whose lowest mode was at 20i to 73i cm⁻¹, VASP's lay within 9 cm⁻¹ of it."}, "notes": ["The force constants are from frozen waves at 5 distinct wavevectors, on a superlattice that is at least 17 Å across.", "The LO–TO splitting is from Born charges and ε∞ found by perturbation theory in our DFT code with r²SCAN.", "The optical frequencies at Γ are without the shift of the longitudinal modes.", "The zone's boundary is listed only where a wave doubles the cell.", "The dispersion's lines are in the reciprocal axes of the conventional cell, and run from Γ up to the wave that doubles the primitive cell. A point with * is interpolated, which is least sure for the lowest branches, and can make a real mode imaginary. At ζ = 0 the longitudinal modes have their shift for that direction. A mode with * that lies below the lowest calculated one may be the interpolation's own error.", "A negative frequency is an imaginary one.", "Wavevectors q are in the reciprocal axes of the conventional cell.", "The remaining notes are on the crystal's structure and ground state.", "The gap in r²SCAN+rVV10 is typically 20 to 30% too narrow, by our tests."], "caution": "Some of these results are doubtful; see the notes after them.", "values": {"has_imaginary_modes": true, "most_imaginary_frequency_cm-1": -81, "most_imaginary_at": "Γ", "highest_frequency_cm-1": 276, "optical_frequencies_at_gamma_cm-1": [-81, -52, -14, 32, 40, 41, 41, 45, 49, 57, 61, 61, 64, 71, 81, 90, 92, 95, 96, 97, 99, 112, 114, 114, 122, 123, 126, 128, 135, 137, 147, 148, 149, 153, 159, 161, 171, 172, 178, 187, 189, 216, 220, 224, 239], "highest_longitudinal_frequency_at_gamma_cm-1": 276, "frequencies_at_zone_boundary_cm-1": {"q = (0, 0, 1)": [-78, -52, 28, 33, 41, 43, 47, 48, 50, 52, 55, 64, 69, 69, 81, 81, 84, 88, 90, 90, 92, 95, 102, 104, 105, 107, 113, 115, 117, 120, 121, 127, 138, 142, 145, 153, 158, 163, 174, 181, 190, 204, 206, 208, 210, 213, 233, 236], "q = (0, 1/2, 1/2)": [-77, -43, -11, 18, 35, 38, 39, 49, 58, 60, 67, 72, 73, 75, 80, 83, 85, 85, 88, 90, 93, 98, 99, 105, 106, 106, 106, 118, 118, 124, 134, 137, 138, 140, 141, 151, 162, 164, 170, 171, 175, 195, 198, 200, 211, 234, 238, 261], "q = (1/2, 1/2, 0)": [-40, -40, -18, -18, 35, 35, 40, 40, 49, 49, 62, 62, 67, 67, 74, 74, 92, 92, 93, 93, 95, 95, 100, 100, 107, 107, 109, 109, 126, 126, 129, 129, 140, 140, 148, 148, 169, 169, 173, 173, 180, 180, 210, 210, 216, 216, 230, 230], "q = (1/2, 0, 1/2)": [-32, -32, -8, -8, 31, 34, 38, 38, 61, 63, 65, 73, 75, 77, 79, 80, 83, 87, 87, 88, 99, 101, 101, 101, 108, 114, 114, 115, 120, 121, 128, 131, 143, 145, 148, 150, 153, 163, 165, 181, 181, 183, 190, 203, 215, 221, 235, 258]}, "dispersion_cm-1": {"(ζ, 0, 0)": {"ζ = 0": [-52, -14, 0, 0, 0, 32, 40, 41, 41, 44, 49, 50, 57, 61, 61, 64, 81, 90, 90, 92, 95, 96, 97, 99, 112, 114, 121, 122, 123, 126, 128, 137, 144, 147, 148, 149, 153, 161, 171, 172, 178, 187, 189, 194, 216, 224, 239, 252], "ζ = 1/2*": [-37, -36, -33, 28, 36, 37, 37, 48, 50, 61, 63, 65, 68, 71, 73, 76, 81, 86, 87, 90, 95, 96, 97, 100, 113, 114, 118, 118, 120, 125, 127, 131, 140, 145, 145, 147, 165, 166, 168, 176, 177, 181, 188, 207, 209, 217, 236, 245], "ζ = 1": [-78, -52, 28, 33, 41, 43, 47, 48, 50, 52, 55, 64, 69, 69, 81, 81, 84, 88, 90, 90, 92, 95, 102, 104, 105, 107, 113, 115, 117, 120, 121, 127, 138, 142, 145, 153, 158, 163, 174, 181, 190, 204, 206, 208, 210, 213, 233, 236]}, "(0, ζ, 0)": {"ζ = 0": [-81, -52, -14, 0, 0, 0, 32, 41, 41, 45, 49, 54, 57, 61, 61, 64, 71, 81, 92, 95, 96, 97, 99, 112, 114, 114, 118, 122, 123, 128, 135, 135, 137, 148, 149, 153, 157, 159, 161, 171, 173, 178, 189, 216, 220, 223, 239, 259], "ζ = 5/12*": [-84, -46, -21, 15, 30, 38, 41, 46, 48, 52, 57, 60, 64, 73, 80, 81, 82, 83, 84, 89, 93, 94, 98, 103, 104, 107, 118, 123, 124, 126, 133, 135, 137, 140, 142, 155, 162, 162, 164, 174, 177, 180, 195, 211, 216, 229, 238, 248], "ζ = 1/2*": [-84, -47, -18, 16, 35, 38, 47, 47, 49, 57, 62, 64, 67, 71, 78, 81, 83, 85, 86, 93, 94, 95, 97, 98, 102, 106, 118, 119, 122, 124, 133, 133, 137, 141, 142, 155, 162, 163, 164, 175, 180, 183, 198, 207, 216, 230, 238, 242], "ζ = 1": [-78, -52, 28, 33, 41, 43, 47, 48, 50, 52, 55, 64, 69, 69, 81, 81, 84, 88, 90, 90, 92, 95, 102, 104, 105, 107, 113, 115, 117, 120, 121, 127, 138, 142, 145, 153, 158, 163, 174, 181, 190, 204, 206, 208, 210, 213, 233, 236]}, "(0, 0, ζ)": {"ζ = 0": [-81, -52, -13, 0, 0, 0, 32, 40, 41, 41, 45, 49, 61, 61, 64, 71, 81, 90, 92, 92, 95, 96, 97, 111, 113, 114, 114, 122, 123, 126, 129, 135, 137, 147, 148, 149, 158, 159, 161, 172, 173, 187, 189, 201, 220, 224, 239, 276], "ζ = 1/2*": [-73, -49, 23, 25, 30, 39, 42, 44, 46, 50, 56, 57, 66, 72, 73, 81, 85, 91, 92, 93, 94, 95, 99, 105, 112, 113, 115, 115, 117, 127, 131, 132, 138, 138, 142, 152, 161, 162, 163, 178, 183, 191, 193, 207, 219, 226, 238, 265], "ζ = 1": [-78, -52, 28, 33, 41, 43, 47, 48, 50, 52, 55, 64, 69, 69, 81, 81, 84, 88, 90, 90, 92, 95, 102, 104, 105, 107, 113, 115, 117, 120, 121, 127, 138, 142, 145, 153, 158, 163, 174, 181, 190, 204, 206, 208, 210, 213, 233, 236]}}, "density_of_states": {"bin_width_cm-1": 20, "percent_of_modes": [2, 6, 8, 11, 14, 13, 9, 7, 9, 5, 5, 4, 1, 0], "percent_imaginary": 5.8}, "mean_frequency_cm-1": null, "zero_point_energy_meV_per_atom": null, "vibrational_entropy_J_per_K_mol_atoms": null, "isochoric_heat_capacity_J_per_K_mol_atoms": null}, "structure": {"cell": {"a": 8.932, "b": 8.907, "c": 12.536}, "sites": [["Ba", "8h", 0, 0.0202, 0.2527], ["Ba", "8i", 0.2446, 0.25, 0.4786], ["O", "4c", 0.25, 0.25, 0.25], ["Se", "4a", 0, 0, 0], ["Se", "4d", 0.25, 0.25, 0.75], ["S", "4b", 0, 0, 0.5]], "relaxed_in": "r²SCAN+rVV10", "starting_structure": "a calculated one from the Alexandria database"}, "ground_state": {"method": "r²SCAN+rVV10", "program": "our DFT code", "energy_above_hull_meV_per_atom": 115, "magnetic_order": "none"}, "notes_on_the_results": {"notes": ["There are imaginary modes at 5 of the 5 wavevectors that were calculated. The lowest calculated mode is 81i cm⁻¹ at Γ. It has 70% of its kinetic energy on O and 27% on Ba, and moves the atoms mostly along a. O moves furthest. So the crystal would distort at 0 K, unless zero-point motion prevents it. Heat can make such a structure stable, which harmonic phonons can't show.", "The sums over the modes don't count as values, since they need every mode to be real. With every imaginary mode, which is 5.8% of all, taken as a real one of the same size, the sums over the zone give a mean frequency of 114 cm⁻¹, a zero-point energy of 21.1 meV per atom, and at 298 K an entropy of 44.7 and a heat capacity of 24.2 J/(K·mol of atoms)."]}, "run_times": {"this_property": ["Our DFT code, r²SCAN+rVV10 single point (16 atoms, 4×4×4 k-mesh): 27 s on 4 vCPUs (Intel Xeon).", "Our DFT code, r²SCAN+rVV10 single point, 72 runs: from 9 s (16 atoms, 4×4×4 k-mesh) to 82 s (32 atoms, 32 k-points) on 16 vCPUs, summing to 36 min.", "Our DFT code, r²SCAN DFPT permittivity and Born charges with their ground state (16 atoms, 3×3×3 k-mesh, further k-points of its own for the field's response): 54 s on 16 vCPUs (Intel Xeon).", "phonopy, phonon spectrum and thermal properties from given force constants (16 atoms): 14 s on 4 vCPUs (Intel Xeon).", "phonopy, phonon density of states from given force constants (16 atoms): 6 s on 4 vCPUs (Intel Xeon).", "phonopy, phonon dispersion from given force constants (16 atoms): 2 s on 4 vCPUs (Intel Xeon).", "Together these used 9.8 vCPU-hours."]}}